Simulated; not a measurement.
{"film": "amorphous HfAl₂O₅", "guest": "Cd", "method": "Plane-wave PAW DFT in our DFT code, at Γ, in fixed periodic cells with one added atom of the guest. Many starts were proposed by a learned potential, and r²SCAN found every structure here, with a cutoff of 330 eV, coarse grids and a held total spin. Energies are single points at those structures, with a free spin and the program's search for lower electronic states, in r²SCAN, r²SCAN+rVV10 and PBEsol at 570 eV, and in HSE06 and DD-PBE0 at 510 eV. (The cutoffs are smooth, and the program's warnings quote their upper ends, 10% higher.) Another method may prefer another site, spin or path than r²SCAN's. DD-PBE0 is PBE0 with 1/ε∞ of exact exchange, here 0.3. A full shell with a wide gap was tested for a magnetic state only in r²SCAN. There is no spin–orbit coupling, and no thermal or zero-point term. A cell's highest filled and lowest empty Kohn–Sham levels are given where they lie at the guest, shifted for its images, which can put them outside the gap.", "cells": "The film is modelled by 6 periodic cells, with no surface, which were chosen from 8 for a low energy and a wide gap. First the learned potential PET-MAD-S 1.6 quenched them from the melt at a median rate of about 70 K/ps, with springs to keep hot anions from pairing. r²SCAN, in an earlier build of our DFT code, then aged each by keeping whichever of over 100 local disturbances lowered it, and r²SCAN+rVV10 relaxed it to zero stress. This record uses 2 of them.", "check_against_measurements": "We found no measured energy of solution or charge level to check these against. Ten ions' bonds in silica, two silicate glasses and As₂Se₃ were a mean of 3.7% from those in X-ray absorption, and mostly too long, which missed our mark of 3%. The measured ions have compensating charges nearby, which these lack, and six are in a glass of another composition.", "known_errors": "Cells scatter by a median 0.14 eV, and in 10 trials another seed's first search moved the stablest energy by a mean of 0.15 eV (each about 6% of a typical one), and at worst by 0.65 eV. In cells four times as large, 9 energies at charge +1 moved by a mean of 0.02 eV (about 1%), 16 at +2 by 0.10 eV (2%), and 10 at higher charges by 0.25 eV (5%), and at worst by 0.53 eV. About a tenth of charged sites have a potential that is centred away from the guest, and can be further off. VASP's r²SCAN, at the same structures, differed from 21 energies of solution by a mean of 0.04 eV (1.5%). A search twice as hard found a site over 0.1 eV lower for 16 of 81 charges, and ended that much higher for 3. Real films have rarer and deeper sites, and other defects, than a few small cells do, and their density may differ.", "film_alone": {"atoms_in_a_cell": {"Al": 28, "Hf": 14, "O": 70}, "density_g_per_cm3": 5.83, "r²SCAN_permittivity_at_Γ_as_a_median_of_three_cells": {"static": 13.56, "optical": 3.38}, "gap_at_Γ_eV": {"r²SCAN": 4.77, "r²SCAN+rVV10": 4.72, "PBEsol": 4.12, "HSE06": 5.89, "DD-PBE0": 7.15}}, "definitions": "An energy of solution is that of moving one atom from its own crystal (hcp Cd, relaxed in each semilocal method on a dense mesh), or from the vacuum, to the lowest site found in a cell. Any electrons go to or from the middle of that method's gap. A real contact sets another Fermi level, and each eV higher adds the charge × 1 eV, so a negative energy needn't mean that the metal dissolves. A charge is the whole cell's, and needn't be the guest's oxidation state. Its images are corrected by Kumagai and Oba's scheme. Charges from 0 to +2 were tried. A learned potential relaxed over 100 starts in a cell, in its voids and its bonds, and at each charge r²SCAN relaxed the lowest few and some others. In cell 1 r²SCAN also started from low sites found there for Ga, Mg, Sn and Tl. In cell 2 r²SCAN also started from low sites found there for Ta, Sn and Au. The guest replaces no atom, so a slow reaction with the film could end lower. A charge has values only if r²SCAN leaves no loose electron, hole or spin in the film in at least half of the cells, though the film's own bonds may take up or give a pair of electrons. A level under 0 or over the gap lies in a band. Two of the film's atoms count as bonded up to 0.33 Å over their covalent radii's sum, unless both are Si, Ge, B or P and they share two or more N, O or C neighbours. A bond is listed as broken or made only if their distance also changes by over 0.5 Å, and a metal's contacts with metals, Si or Ge aren't listed.", "stablest_charge_at_mid-gap": {"r²SCAN": "+2", "r²SCAN+rVV10": "+2", "PBEsol": "+2", "HSE06": "+2", "DD-PBE0": "+2"}, "its_mean_energy_of_solution_eV": {"from_its_crystal": {"r²SCAN": 0.69, "r²SCAN+rVV10": 0.45, "PBEsol": 0.8}, "from_the_free_atom": {"r²SCAN": -0.38, "r²SCAN+rVV10": -0.88, "PBEsol": -0.4, "HSE06": -0.32, "DD-PBE0": -0.56}}, "mean_charge_levels_over_the_valence_edge_eV": {"r²SCAN": {"+2/0": 3.12}, "r²SCAN+rVV10": {"+2/0": 3.1}, "PBEsol": {"+2/0": 2.66}, "HSE06": {"+2/0": 3.93}, "DD-PBE0": {"+2/0": 4.66}}, "methods_agree_on": {"the_stablest_charge": true, "the_sign_from_its_crystal": true, "the_sign_from_the_free_atom": true}, "by_charge": {"0": {"mean_from_its_crystal_eV": {"r²SCAN": 2.15, "r²SCAN+rVV10": 1.91, "PBEsol": 1.99}, "mean_from_the_free_atom_eV": {"r²SCAN": 1.08, "r²SCAN+rVV10": 0.58, "PBEsol": 0.79, "HSE06": 1.65, "DD-PBE0": 1.61}, "r²SCAN_lowest_sites": {"cell 1": {"from_its_crystal_eV": 2.71, "film's_bonds_changed": {"broken": {"Al–O": 10, "Hf–O": 6}, "made": {"Al–O": 4, "Hf–O": 6}}, "neighbours_Å": "O 2.26, O 2.32, O 2.39, O 2.66, Al 2.81, Hf 2.82", "guest's_Bader_charge_e": 0.23, "cell's_moment_μB": 0, "highest_filled_level": {"over_the_film's_valence_edge_eV": 2.87, "share_on_the_guest": 0.35}, "atoms_within_3.6_Å_of_the_guest_xyz": "O 2.02 -0.83 -0.59; O -0.34 -1.69 -1.55; O -0.27 0.92 -2.19; O -0.10 1.52 2.18; Al 0.17 -0.19 2.79; Hf -2.05 1.27 1.47; Al 1.26 -2.39 -1.11; Al -2.05 -1.79 -1.13; Al 0.53 2.56 -1.62; O 0.27 -1.99 2.34; Al -2.00 1.38 -1.96; O 0.08 3.15 0.04; O 2.19 1.90 -1.25; O -1.79 -0.51 2.58; O -2.10 -2.39 0.49; Al 0.17 -0.75 -3.13; O 2.03 -0.39 2.50; O -2.54 2.09 -0.44; O -2.80 -0.31 -1.84; Al -1.43 -2.35 2.16; Hf 3.43 0.41 -0.70"}, "cell 2": {"from_its_crystal_eV": 1.58, "film's_bonds_changed": {"broken": {"Al–O": 9, "Hf–O": 8}, "made": {"Al–O": 12, "Hf–O": 6}}, "neighbours_Å": "O 2.29, O 2.30, O 2.39, O 2.53, Hf 2.82", "guest's_Bader_charge_e": 0.46, "cell's_moment_μB": 0, "highest_filled_level": {"over_the_film's_valence_edge_eV": 2.37, "share_on_the_guest": 0.3}, "atoms_within_3.6_Å_of_the_guest_xyz": "O -0.57 2.19 -0.36; O -0.21 -2.14 0.83; O -1.37 0.91 1.73; O 0.18 -1.55 -1.99; O 0.93 -0.28 2.56; Hf 2.48 0.26 1.31; Hf 1.44 -2.46 -0.47; Al 1.05 2.86 -0.21; O 1.69 2.30 1.30; Hf -2.49 2.03 0.47; O -3.34 -0.02 0.26; Al -0.85 2.62 -2.09; O 2.88 -1.69 1.00; O 1.24 2.73 -1.90"}}}, "+1": {"mean_from_its_crystal_eV": {"r²SCAN": 1.5, "r²SCAN+rVV10": 1.26, "PBEsol": 1.52}, "mean_from_the_free_atom_eV": {"r²SCAN": 0.43, "r²SCAN+rVV10": -0.07, "PBEsol": 0.32, "HSE06": 0.76, "DD-PBE0": 0.62}, "r²SCAN_lowest_sites": {"cell 1": {"from_its_crystal_eV": 1.8, "charge_correction_in_that_eV": 0.05, "film's_bonds_changed": {"broken": {"Al–O": 11, "Hf–O": 6}, "made": {"Al–O": 4, "Hf–O": 7}}, "neighbours_Å": "O 2.18, O 2.29, O 2.29, O 2.31", "guest's_Bader_charge_e": 0.77, "cell's_moment_μB": 1.0, "guest's_Hirshfeld_moment_μB": 0.31, "highest_filled_level": {"over_the_film's_valence_edge_eV": 2.65, "share_on_the_guest": 0.32}, "lowest_empty_level": {"over_the_film's_valence_edge_eV": 3.71, "share_on_the_guest": 0.3}, "atoms_within_3.6_Å_of_the_guest_xyz": "O 1.93 -0.89 -0.50; O -0.40 -1.71 -1.46; O -0.31 0.84 -2.11; O -0.08 1.30 1.91; Al 0.14 -0.29 2.82; Hf -2.20 1.19 1.49; Al 1.20 -2.47 -1.08; O 0.21 -2.01 2.20; Al 0.48 2.52 -1.65; Al -2.12 -1.88 -1.14; O 2.13 1.82 -1.24; O 0.04 3.10 0.00; Al -2.05 1.33 -1.99; O -1.83 -0.57 2.55; Al 0.11 -0.83 -3.11; O -2.54 1.99 -0.42; O 1.98 -0.50 2.57; O -2.18 -2.46 0.48; O -2.84 -0.38 -1.84; Hf 3.37 0.32 -0.73; Al 0.84 3.05 1.60; Al -1.50 -2.43 2.14"}, "cell 2": {"from_its_crystal_eV": 1.21, "charge_correction_in_that_eV": 0.08, "film's_bonds_changed": {"broken": {"Al–O": 9, "Hf–O": 8}, "made": {"Al–O": 13, "Hf–O": 5}}, "neighbours_Å": "O 2.13, O 2.22, O 2.27, O 2.46, Hf 3.06", "guest's_Bader_charge_e": 0.96, "cell's_moment_μB": 1.0, "guest's_Hirshfeld_moment_μB": 0.22, "highest_filled_level": {"over_the_film's_valence_edge_eV": 2.0, "share_on_the_guest": 0.23}, "lowest_empty_level": {"over_the_film's_valence_edge_eV": 3.23, "share_on_the_guest": 0.23}, "atoms_within_3.6_Å_of_the_guest_xyz": "O 0.17 -1.99 0.73; O -0.24 2.15 -0.47; O -1.10 1.04 1.70; O 0.47 -1.39 -1.97; O 1.21 -0.19 2.44; O -2.99 0.03 0.19; Hf 2.79 0.37 1.22; Hf 1.79 -2.43 -0.55; Hf -2.22 2.12 0.40; Al 1.33 2.94 -0.30; O 1.95 2.36 1.21; Al -0.57 2.68 -2.18; O -2.31 -1.50 -2.29; Hf -0.53 0.43 3.53"}}}, "+2": {"mean_from_its_crystal_eV": {"r²SCAN": 0.69, "r²SCAN+rVV10": 0.45, "PBEsol": 0.8}, "mean_from_the_free_atom_eV": {"r²SCAN": -0.38, "r²SCAN+rVV10": -0.88, "PBEsol": -0.4, "HSE06": -0.32, "DD-PBE0": -0.56}, "r²SCAN_lowest_sites": {"cell 1": {"from_its_crystal_eV": 0.57, "charge_correction_in_that_eV": 0.53, "film's_bonds_changed": {"broken": {"Al–O": 9, "Hf–O": 3}, "made": {"Al–O": 5, "Hf–O": 4}}, "neighbours_Å": "O 2.17, O 2.23, O 2.33, O 2.45, O 2.52, O 2.53", "guest's_Bader_charge_e": 1.34, "cell's_moment_μB": 0, "atoms_within_3.6_Å_of_the_guest_xyz": "O 1.46 0.23 -1.59; O -1.31 0.05 1.80; O -2.11 -0.76 -0.64; O 1.85 -1.29 0.96; O -1.66 1.87 0.31; O 2.13 1.31 0.42; O -0.11 -2.77 -0.19; Al 2.87 -0.21 -0.38; Al -2.83 0.43 0.71; Al 1.80 2.11 -1.29; Al -1.17 1.98 2.06; Al 0.79 -2.70 1.30; O 0.14 2.77 -1.56; Al -1.88 -2.53 -0.49; O 0.55 2.32 2.20; Al -1.56 2.54 -1.29; Al 1.41 -0.66 -3.11; O -2.18 1.29 -2.38; Al -1.09 -1.02 3.18"}, "cell 2": {"from_its_crystal_eV": 0.8, "charge_correction_in_that_eV": 0.44, "film's_bonds_changed": {"broken": {"Al–O": 7, "Hf–O": 7}, "made": {"Al–O": 10, "Hf–O": 5}}, "neighbours_Å": "O 2.13, O 2.28, O 2.36, O 2.37, O 2.41, O 2.48", "guest's_Bader_charge_e": 1.3, "cell's_moment_μB": 0, "atoms_within_3.6_Å_of_the_guest_xyz": "O 1.67 -0.91 0.97; O -1.36 -1.12 -1.45; O 0.47 2.30 -0.31; O -0.34 1.29 1.97; O 1.28 -1.13 -1.70; O -2.37 0.43 0.59; Al -2.80 -0.22 -1.03; Hf -1.55 2.45 0.79; Al -0.08 -2.35 -2.12; Al -2.52 -0.35 2.18; Hf 2.58 -2.18 -0.32; O -1.73 2.60 -1.36; Al -0.13 3.02 -1.86"}}}}, "doubts": ["Some of these results are doubtful; see the notes after them."], "notes_on_the_results": {"doubts": ["At charge 0 in cell 1, the film ends 0.92 eV lower in r²SCAN once the guest is taken out again, and that gain isn't counted.", "At charge +1 in cell 1, a site that was lower only by the film's own settling was passed over.", "At charge +1 in cell 1, the film ends 0.92 eV lower in r²SCAN once the guest is taken out again, and that gain isn't counted.", "At charge +2 in cell 1, the film ends 1.19 eV lower in r²SCAN once the guest is taken out again, and that gain isn't counted."]}, "run_times": ["the guest's starting places, by geometry alone, 2 runs: 6 to 7 s each on 4 vCPUs (AMD EPYC 9755).", "relaxations with a learned potential, and not DFT, 12 runs (113 atoms): 6 to 24 s each on one shared H100.", "relaxations at each charge, in r²SCAN at the searches' cutoff, in our DFT code, 2 runs (113 atoms): 61 to 69 s each on one H100.", "relaxations at each charge, in r²SCAN at the searches' cutoff, in our DFT code, 7 runs (113 atoms): 314 to 547 s each on 4 vCPUs (AMD EPYC 9755).", "relaxations of the film with the guest taken out, in r²SCAN at the searches' cutoff, in our DFT code, 9 runs (112 atoms): 110 to 589 s each on 4 vCPUs (AMD EPYC 9755).", "single points in r²SCAN, with the search for lower states, in our DFT code, 9 runs (112 atoms): 94 to 350 s each on 8 vCPUs (AMD EPYC 9755).", "single points in r²SCAN, then r²SCAN+rVV10, then PBEsol, with the search for lower states, in our DFT code, 8 runs (112 to 113 atoms): 82 to 434 s each on 8 vCPUs (AMD EPYC, AMD EPYC 9755).", "single points in HSE06, then DD-PBE0, with the search for lower states, in our DFT code, 2 runs (112 atoms): 20 to 22 s each on one H200.", "single points in HSE06, then DD-PBE0, with the search for lower states, in our DFT code, 6 runs (113 atoms): 16 to 48 s each on one H100.", "the free atom in r²SCAN, in our DFT code (1 atoms): 21 s on 8 vCPUs (AMD EPYC).", "the free atom in r²SCAN+rVV10, in our DFT code (1 atoms): 33 s on 8 vCPUs (AMD EPYC).", "the free atom in PBEsol, in our DFT code (1 atoms): 8 s on 8 vCPUs (AMD EPYC).", "the free atom in HSE06, in our DFT code (1 atoms): 29 s on 8 vCPUs (AMD EPYC).", "the free atom in DD-PBE0, in our DFT code (1 atoms): 51 s on 8 vCPUs (AMD EPYC).", "the guest's own crystal, relaxed in r²SCAN, in our DFT code (2 atoms): 21 s on 8 vCPUs (AMD EPYC).", "the guest's own crystal, relaxed in r²SCAN+rVV10, in our DFT code (2 atoms): 26 s on 8 vCPUs (AMD EPYC).", "the guest's own crystal, relaxed in PBEsol, in our DFT code (2 atoms): 16 s on 8 vCPUs (AMD EPYC)."]}